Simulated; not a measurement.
{"formula": "PbSn3Te4", "space_group": "Cmmm", "property": "phonon spectrum", "method": {"name": "harmonic phonons by finite displacements in r²SCAN+rVV10", "program": "Our DFT code for the forces and phonopy 4.13 for the interpolation, with our own scripts for the force constants and sums", "known_error": "In our tests of r²SCAN, 11 of 136 crystals with a measured structure had an imaginary mode, and in 7 crystals whose lowest mode was at 20i to 73i cm⁻¹, VASP's lay within 9 cm⁻¹ of it."}, "notes": ["The force constants are from frozen waves at 8 distinct wavevectors, on a superlattice that is at least 18 Å across.", "The band gap in r²SCAN+rVV10 is too small for Born charges, so the LO–TO splitting is left out near Γ, and the top of each band of modes may be too low. So may the highest frequency, and any gap between the bands may be too wide or not be real.", "The zone's boundary is listed only where a wave doubles the cell.", "The dispersion's lines are in the reciprocal axes of the conventional cell, and run from Γ up to the wave that doubles the primitive cell. A point with * is interpolated, which is least sure for the lowest branches, and can make a real mode imaginary. Without the LO–TO splitting, its longitudinal modes may be too low at ζ = 0, and any interpolated point is less sure.", "A negative frequency is an imaginary one.", "Wavevectors q are in the reciprocal axes of the conventional cell. After ≡ comes the shortest equivalent one.", "The vibrations are calculated without spin–orbit coupling, which can shift them with such heavy atoms.", "The remaining notes are on the crystal's structure and ground state.", "Without spin–orbit coupling, the gap in r²SCAN+rVV10 of a compound of Pb, Bi or Po can be far wider than the real one, as it is in PbTe and Bi₂Te₃.", "With spin–orbit coupling a gap in r²SCAN+rVV10 is usually too narrow, so it needn't be nearer the real one than the gap without."], "caution": "Some of these results are doubtful; see the notes after them.", "structure": {"cell": {"a": 9.016, "b": 12.749, "c": 4.507}, "sites": [["Pb", "2a", 0, 0, 0], ["Sn", "2b", 0.5, 0, 0], ["Sn", "4f", 0.25, 0.25, 0.5], ["Te", "4h", 0.2554, 0, 0.5], ["Te", "4i", 0, 0.2526, 0]], "relaxed_in": "r²SCAN+rVV10", "starting_structure": "a calculated one from the Alexandria database"}, "values": {"has_imaginary_modes": true, "most_imaginary_frequency_cm-1": -33, "most_imaginary_at": "Γ", "highest_frequency_cm-1": 140, "optical_frequencies_at_gamma_cm-1": [-33, -32, -32, 31, 31, 42, 66, 67, 68, 69, 71, 72, 76, 96, 97, 104, 104, 104, 113, 116, 119], "frequencies_at_zone_boundary_cm-1": {"q = (1, 0, 1/2)": [22, 26, 26, 29, 38, 38, 53, 60, 60, 69, 69, 70, 72, 75, 78, 79, 96, 97, 104, 104, 104, 113, 116, 119], "q = (1, 0, 0) ≡ (0, 1, 0)": [26, 27, 27, 27, 38, 40, 45, 48, 57, 64, 66, 66, 67, 77, 84, 88, 94, 97, 101, 101, 103, 106, 111, 114], "q = (0, 0, 1/2)": [38, 39, 39, 40, 42, 45, 57, 64, 64, 65, 67, 76, 79, 80, 83, 86, 94, 95, 97, 101, 103, 105, 105, 114], "q = (1/2, 1/2, 0)": [42, 42, 46, 46, 49, 50, 54, 57, 64, 67, 67, 74, 84, 85, 89, 91, 94, 96, 96, 97, 106, 114, 127, 135], "q = (1/2, 1/2, 1/2)": [45, 47, 48, 52, 55, 55, 56, 58, 66, 71, 72, 74, 83, 84, 88, 90, 91, 92, 95, 96, 104, 109, 114, 115]}, "dispersion_cm-1": {"(ζ, 0, 0)": {"ζ = 0": [-33, -32, -32, 0, 0, 0, 31, 31, 42, 66, 67, 68, 69, 71, 72, 76, 96, 97, 104, 104, 104, 113, 116, 119], "ζ = 1/4*": [22, 23, 28, 34, 34, 43, 45, 45, 60, 63, 65, 66, 68, 76, 76, 84, 91, 98, 98, 101, 104, 107, 130, 131], "ζ = 1/2*": [39, 42, 42, 45, 50, 52, 52, 55, 60, 62, 68, 77, 82, 83, 88, 89, 92, 96, 101, 105, 107, 115, 127, 133], "ζ = 3/4*": [34, 36, 37, 37, 41, 44, 58, 59, 60, 64, 66, 75, 78, 80, 82, 84, 91, 94, 97, 101, 109, 112, 119, 127], "ζ = 1": [26, 27, 27, 27, 38, 40, 45, 48, 57, 64, 66, 66, 67, 77, 84, 88, 94, 97, 101, 101, 103, 106, 111, 114]}, "(0, ζ, 0)": {"ζ = 0": [-33, -32, -32, 0, 0, 0, 31, 31, 42, 66, 67, 68, 69, 71, 72, 76, 96, 97, 104, 104, 104, 113, 116, 119], "ζ = 1/4*": [-23, -22, 7, 7, 16, 33, 33, 39, 49, 64, 64, 65, 66, 67, 71, 81, 91, 97, 100, 101, 103, 108, 119, 124], "ζ = 1/2*": [-9, -9, 26, 27, 36, 38, 39, 53, 55, 62, 62, 66, 66, 69, 81, 81, 92, 95, 96, 98, 103, 106, 115, 122], "ζ = 3/4*": [16, 16, 31, 32, 39, 40, 43, 48, 65, 65, 65, 66, 67, 68, 80, 88, 94, 95, 97, 102, 104, 108, 109, 117], "ζ = 1": [26, 27, 27, 27, 38, 40, 45, 48, 57, 64, 66, 66, 67, 77, 84, 88, 94, 97, 101, 101, 103, 106, 111, 114]}, "(0, 0, ζ)": {"ζ = 0": [-33, -32, -32, 0, 0, 0, 31, 31, 42, 66, 67, 68, 69, 71, 72, 76, 96, 97, 104, 104, 104, 113, 116, 119], "ζ = 1/8*": [23, 24, 29, 34, 34, 44, 45, 46, 61, 66, 67, 67, 68, 77, 77, 84, 89, 95, 96, 103, 104, 113, 119, 119], "ζ = 1/4*": [39, 43, 44, 47, 49, 57, 58, 58, 61, 63, 68, 77, 80, 81, 86, 87, 92, 97, 102, 106, 111, 111, 115, 116], "ζ = 3/8*": [38, 42, 43, 44, 47, 49, 59, 60, 60, 67, 72, 78, 81, 81, 84, 87, 93, 94, 98, 100, 101, 107, 113, 126], "ζ = 1/2": [38, 39, 39, 40, 42, 45, 57, 64, 64, 65, 67, 76, 79, 80, 83, 86, 94, 95, 97, 101, 103, 105, 105, 114]}}, "density_of_states": {"bin_width_cm-1": 10, "percent_of_modes": [0, 0, 2, 7, 14, 10, 12, 11, 11, 13, 11, 5, 3, 1], "percent_imaginary": 0.2}, "mean_frequency_cm-1": null, "zero_point_energy_meV_per_atom": null, "vibrational_entropy_J_per_K_mol_atoms": null, "isochoric_heat_capacity_J_per_K_mol_atoms": null}, "ground_state": {"method": "r²SCAN+rVV10", "program": "our DFT code", "energy_above_hull_meV_per_atom": 5, "magnetic_order": "none"}, "notes_on_the_results": {"notes": ["With so small a gap the electrons are smeared by 0.15 eV, as a metal's are, which can put some of them across it.", "There are imaginary modes at 1 of the 8 wavevectors that were calculated. The lowest calculated mode is 33i cm⁻¹ at Γ. It has 52% of its kinetic energy on Sn and 45% on Te, and moves the atoms mostly along a. Sn moves furthest. So the crystal would distort at 0 K, unless zero-point motion prevents it. Heat can make such a structure stable, which harmonic phonons can't show.", "The sums over the modes don't count as values, since they need every mode to be real. With every imaginary mode, which is 0.2% of all, taken as a real one of the same size, the sums over the zone give a mean frequency of 75 cm⁻¹, a zero-point energy of 13.9 meV per atom, and at 298 K an entropy of 52.4 and a heat capacity of 24.6 J/(K·mol of atoms)."]}, "run_times": {"this_property": ["Our DFT code, r²SCAN+rVV10 single point, 55 runs: from 11 s (8 atoms, 432 k-points) to 3.4 min (32 atoms, 108 k-points) on 16 vCPUs, summing to 75 min.", "phonopy, phonon spectrum and thermal properties from given force constants (8 atoms): 2 s on 4 vCPUs (Intel Xeon).", "phonopy, phonon density of states from given force constants (8 atoms): 2 s on 4 vCPUs (Intel Xeon).", "phonopy, phonon dispersion from given force constants (8 atoms): 2 s on 4 vCPUs (Intel Xeon).", "Together these used 20 vCPU-hours."]}}